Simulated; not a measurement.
{"formula": "SrPd2Bi2", "space_group": "P4/nmm", "property": "orbital make-up of the electronic states", "method": {"name": "r²SCAN+rVV10, with Löwdin's projections of the states", "program": "our DFT code", "known_error": "In our tests on 61 crystals, our DFT code and VASP agreed within 0.05 eV on a centre and 1 point on a share nine times in ten, but another choice of orbitals often changes a share by 10 to 60% of itself, and typically moves a centre by 0.1 eV, or by 0.3 for an early metal's d and 0.7 for a metal's p."}, "notes": ["Our DFT code projects the states on free atoms' orbitals, made orthogonal by Löwdin's method, and our own script averages over energy, so counts and shares are approximate.", "A shell's centre is the mean energy of the middle 80% of its filled states, over all its element's atoms, and its marks are the means around their 10% and 90% points. Its count includes its share of the bonds, so a formally empty shell has one too.", "Energies are from the Fermi level, and states are counted down to −12 eV, or −17 for Bi 6s and Bi 6p. A shell may have gaps between its marks, so its centre is a mean and needn't be a level. Weight in a distant band can pull a mark far out, and the centre too.", "Densities of states are of both spins, and are converged to about 5%, except beside narrow peaks and in dips. Those at the Fermi level are averaged over about 0.1 eV, so beside a steep edge they take in its tail.", "The rest of the states lies in shells that aren't named, such as most elements' outer s, or in no orbital, as between the atoms. Most metals' empty p shells aren't projected on, so their neighbours' counts and shares take in part of that weight.", "The empty d shell of Sr is projected on for the shares, and not for the counts.", "The d shell of Sr is wide enough to take in part of the neighbours' states, so its weight at the Fermi level can be too high.", "These states are calculated without spin–orbit coupling, which would split Bi 6p.", "The remaining notes are on the crystal's structure and ground state.", "A real form can lie above another if it is made at high pressure or temperature. DFT can also misrank two forms, as r²SCAN puts rutile above anatase, and hcp Co above bcc."], "caution": "The crystal's structure or ground state is in some doubt; see the notes after the results.", "values": {"filled_shells": {"Pd 4d": {"electrons_per_atom": 9.4, "centre_eV": -3.04, "lower_mark_eV": -4.4, "upper_mark_eV": -1.6}, "Bi 6s": {"electrons_per_atom": 1.8, "centre_eV": -11.21, "lower_mark_eV": -12.2, "upper_mark_eV": -5.5}, "Bi 6p": {"electrons_per_atom": 3.6, "centre_eV": -3.06, "lower_mark_eV": -5.1, "upper_mark_eV": -0.5}}, "states_at_the_fermi_level_per_eV_per_atom": 0.45, "mean_states_per_eV_per_atom_in_ranges_from_the_fermi_level": {"−1.5 to 0 eV": 0.58, "−0.3 to 0 eV": 0.5, "0 to 0.3 eV": 0.42, "0 to 1.5 eV": 0.35}, "shares_at_the_fermi_level_percent": {"Bi 6p": 46, "Pd 4d": 26, "Sr 4d": 17, "Bi 6s": 4, "the rest": 8}, "states_at_the_fermi_level_per_eV_per_atom_of_its_element": {"Sr 4d": 0.37, "Pd 4d": 0.29, "Bi 6s": 0.049, "Bi 6p": 0.52}}, "structure": {"origin_choice": 2, "cell": {"a": 4.817, "c": 10.844}, "sites": [["Sr", "2c", 0.25, 0.25, 0.2371], ["Pd", "2a", 0.75, 0.25, 0], ["Pd", "2c", 0.25, 0.25, 0.6288], ["Bi", "2b", 0.75, 0.25, 0.5], ["Bi", "2c", 0.25, 0.25, 0.8762]], "relaxed_in": "r²SCAN+rVV10", "starting_structure": "a calculated one from the Materials Project"}, "ground_state": {"method": "r²SCAN+rVV10", "program": "our DFT code", "energy_above_hull_meV_per_atom": 6, "magnetic_order": "none"}, "notes_on_the_results": {"notes": ["Within 1.5 eV of the Fermi level the density of states, per eV and atom and averaged over about 0.1 eV, is highest (0.72) at −1.25 eV. Within 1.5 eV of the Fermi level it is lowest (0.22) at the upper end of that range.", "The remaining notes are on the crystal's structure and ground state.", "The crystal lies 6 meV per atom above another structure of this formula, one from the Materials Project in space group P2_1/m."]}, "run_times": {"this_property": ["Our DFT code, r²SCAN+rVV10 single point with density of states, 2 runs (10 atoms, 256 k-points, 1,176-point k-mesh for the density of states): 24 to 25 s each on 16 vCPUs (AMD EPYC).", "Of these, the runs added for the analysis of the shells (methods run: r²SCAN+rVV10) used 6.7 vCPU-minutes.", "Of these, the runs added for the analysis of the Fermi level (methods run: r²SCAN+rVV10) used 6.4 vCPU-minutes.", "A calculation may also rest on runs that weren't added for it."]}}